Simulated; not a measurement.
{"formula": "Ag2AuVS4", "space_group": "I-42m", "property": "phonon spectrum", "method": {"name": "harmonic phonons by finite displacements in r²SCAN", "program": "Our DFT code for the forces and phonopy 4.13 for the interpolation, with our own scripts for the force constants and sums", "known_error": "In our tests of r²SCAN, 11 of 136 crystals with a measured structure had an imaginary mode, and in 7 crystals whose lowest mode was at 20i to 73i cm⁻¹, VASP's lay within 9 cm⁻¹ of it."}, "notes": ["The force constants are from frozen waves at 4 distinct wavevectors, on a superlattice that is at least 11 Å across. The softest waves were calculated again with more k-points.", "The electrons are smeared by 0.15 eV, which weakens any anomaly that comes from the Fermi surface.", "The zone's boundary is listed only where a wave doubles the cell.", "In a metal an imaginary mode can depend on the functional: in our test on a compound without moments, one of about 70i cm⁻¹ in r²SCAN was a real 75 in PBEsol.", "The k-points can move a metal's low modes far: in our tests a denser mesh raised one by half in one metal, and made a large imaginary one real in another.", "The dispersion's lines are in the reciprocal axes of the conventional cell, and run from Γ up to the wave that doubles the primitive cell. A point with * is interpolated, which is least sure for the lowest branches, and can make a real mode imaginary.", "A negative frequency is an imaginary one.", "Wavevectors q are in the reciprocal axes of the conventional cell.", "The values leave out spin–orbit coupling.", "The remaining notes are on the crystal's structure and ground state.", "r²SCAN puts Cu's and Ag's filled d levels too high, so such a compound's gap is typically 0.6 to 1.1 eV too narrow, and can close."], "caution": "Some of these results are doubtful; see the notes after them.", "values": {"has_imaginary_modes": true, "most_imaginary_frequency_cm-1": -16, "most_imaginary_at": "Γ", "highest_frequency_cm-1": 461, "optical_frequencies_at_gamma_cm-1": [-16, 6, 6, 43, 61, 61, 114, 114, 138, 194, 210, 210, 221, 222, 222, 253, 257, 392, 427, 427, 434], "frequencies_at_zone_boundary_cm-1": {"q = (1/2, 0, 1/2)": [-16, 21, 27, 28, 33, 52, 56, 57, 82, 114, 135, 144, 171, 204, 220, 224, 230, 233, 234, 246, 383, 420, 427, 461], "q = (0, 0, 1)": [-10, 5, 5, 21, 21, 28, 64, 64, 93, 129, 129, 135, 196, 203, 203, 220, 220, 227, 243, 252, 386, 435, 435, 459], "q = (1/2, 1/2, 0)": [-8, -6, 11, 11, 41, 47, 49, 66, 76, 134, 135, 136, 191, 193, 196, 208, 225, 242, 245, 247, 388, 438, 438, 441]}, "dispersion_cm-1": {"(ζ, 0, 0)": {"ζ = 0": [-16, 0, 0, 0, 6, 6, 43, 61, 61, 114, 114, 138, 194, 210, 210, 221, 222, 222, 253, 257, 392, 427, 427, 434], "ζ = 1/4*": [-15, 14, 17, 18, 36, 42, 49, 60, 64, 113, 126, 138, 176, 209, 212, 222, 225, 231, 248, 252, 385, 422, 429, 445], "ζ = 1/2*": [-16, 22, 25, 28, 40, 46, 58, 61, 78, 113, 135, 144, 171, 205, 219, 224, 229, 233, 234, 246, 383, 419, 431, 459], "ζ = 3/4*": [-13, 20, 22, 26, 28, 32, 62, 65, 88, 122, 138, 138, 179, 209, 212, 218, 223, 232, 239, 249, 383, 427, 448, 449], "ζ = 1": [-10, 5, 5, 21, 21, 28, 64, 64, 93, 129, 129, 135, 196, 203, 203, 220, 220, 227, 243, 252, 386, 435, 435, 459]}, "(ζ, ζ, 0)": {"ζ = 0": [-16, 0, 0, 0, 6, 6, 43, 61, 61, 114, 114, 138, 194, 210, 210, 221, 222, 222, 253, 257, 392, 427, 427, 434], "ζ = 1/8*": [-14, 3, 14, 15, 23, 39, 43, 59, 63, 116, 118, 138, 183, 205, 216, 218, 225, 227, 251, 254, 387, 429, 431, 435], "ζ = 1/4*": [-14, -7, 21, 24, 42, 43, 53, 59, 68, 123, 129, 138, 176, 197, 209, 221, 229, 237, 244, 251, 384, 427, 432, 445], "ζ = 3/8*": [-10, -9, 18, 21, 41, 48, 48, 65, 74, 132, 134, 136, 184, 192, 199, 218, 227, 240, 244, 248, 386, 430, 436, 446], "ζ = 1/2": [-8, -6, 11, 11, 41, 47, 49, 66, 76, 134, 135, 136, 191, 193, 196, 208, 225, 242, 245, 247, 388, 438, 438, 441]}, "(0, 0, ζ)": {"ζ = 0": [-16, 0, 0, 0, 6, 6, 43, 61, 61, 114, 114, 138, 194, 210, 210, 221, 222, 222, 253, 257, 392, 427, 427, 434], "ζ = 1/4*": [-14, 5, 5, 10, 10, 33, 41, 61, 61, 116, 116, 138, 194, 209, 209, 221, 221, 222, 252, 256, 390, 428, 428, 439], "ζ = 1/2*": [-12, 5, 5, 17, 17, 36, 63, 63, 63, 121, 121, 138, 195, 207, 207, 221, 221, 224, 248, 255, 388, 431, 431, 448], "ζ = 3/4*": [-11, 5, 5, 20, 20, 31, 64, 64, 84, 127, 127, 136, 196, 204, 204, 220, 220, 226, 245, 253, 386, 434, 434, 456], "ζ = 1": [-10, 5, 5, 21, 21, 28, 64, 64, 93, 129, 129, 135, 196, 203, 203, 220, 220, 227, 243, 252, 386, 435, 435, 459]}}, "density_of_states": {"bin_width_cm-1": 25, "percent_of_modes": [11, 10, 9, 3, 3, 10, 1, 5, 11, 15, 1, 0, 0, 0, 0, 4, 1, 9, 2], "percent_imaginary": 4.4}, "mean_frequency_cm-1": null, "zero_point_energy_meV_per_atom": null, "vibrational_entropy_J_per_K_mol_atoms": null, "isochoric_heat_capacity_J_per_K_mol_atoms": null}, "structure": {"cell": {"a": 5.603, "c": 11.158}, "sites": [["Ag", "4d", 0, 0.5, 0.25], ["Au", "2a", 0, 0, 0], ["V", "2b", 0, 0, 0.5], ["S", "8i", 0.2255, 0.2255, 0.389]], "relaxed_in": "r²SCAN", "starting_structure": "a calculated one from the Alexandria database"}, "ground_state": {"method": "r²SCAN", "program": "our DFT code", "energy_above_hull_meV_per_atom": 87, "magnetic_order": "none"}, "notes_on_the_results": {"notes": ["There are imaginary modes at 4 of the 4 wavevectors that were calculated. The lowest calculated mode is 16i cm⁻¹ at Γ. It has 65% of its kinetic energy on Au, 13% on Ag, 11% on S and 11% on V, and moves the atoms mostly along c. Au moves furthest. So the crystal, as calculated, would probably distort at 0 K, unless zero-point motion prevents it. Heat can make such a structure stable, which harmonic phonons can't show.", "The sums over the modes don't count as values, since they need every mode to be real. With every imaginary mode, which is 4.4% of all, taken as a real one of the same size, the sums over the zone give a mean frequency of 175 cm⁻¹, a zero-point energy of 32.5 meV per atom, and at 298 K an entropy of 42.0 and a heat capacity of 22.9 J/(K·mol of atoms). The lowest gap in the spectrum runs from 93 to 112 cm⁻¹.", "It's calculated as a metal, without LO–TO splitting, so if the real crystal has a gap, the top of each band of modes may be too low."]}, "run_times": {"this_property": ["Our DFT code, r²SCAN single point (8 atoms, 600 k-points): 31 s on 4 vCPUs (Intel Xeon).", "Our DFT code, r²SCAN single point, 69 runs: from 13 s (8 atoms, 600 k-points) to 4.4 min (16 atoms, 800 k-points) on 16 vCPUs, summing to 77 min.", "phonopy, phonon spectrum and thermal properties from given force constants (8 atoms): 2 s on 4 vCPUs (AMD EPYC).", "phonopy, phonon density of states from given force constants (8 atoms): 1 s on 4 vCPUs (AMD EPYC).", "phonopy, phonon dispersion from given force constants (8 atoms): 2 s on 4 vCPUs (AMD EPYC).", "Together these used 21 vCPU-hours."]}}